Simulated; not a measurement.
{"formula": "K2BaNpF8", "space_group": "I-4m2", "property": "Bader charges", "method": {"name": "r²SCAN+U (U = 1 eV on Np), with Bader's analysis of the density", "program": "our DFT code", "known_error": "In our tests on over 100 crystals, our DFT code's and VASP's mean charges of an element differed by 0.01 e in the median, and by about 0.3 e at most, in perchlorates, where our DFT code's match a calculation with all the electrons."}, "notes": ["A Bader charge is not an oxidation state: in a salt it's usually smaller, and in an alloy it also counts how the atoms share the space.", "Our own script averages the atoms' charges, and gives any maximum of the density on a bond between two like atoms of a non-metal or metalloid to those atoms.", "The values leave out spin–orbit coupling.", "The remaining notes are on the crystal's structure and ground state.", "The ground state's moments on neptunium are the spins alone, without the orbital moments that spin–orbit coupling brings. The real moments on neptunium, and their order, may be quite different, or they may vanish.", "With spin–orbit coupling a gap in r²SCAN+U is usually too narrow, so it needn't be nearer the real one than the gap without.", "r²SCAN+U can choose the wrong magnetic order, or give one to a crystal that really has none."], "caution": "The crystal's structure or ground state is in some doubt; see the notes after the results.", "values": {"mean_charges_e": {"K": 0.9, "Ba": 1.73, "Np": 2.84, "F": -0.8}, "mean_basin_volumes_Å3": {"K": 18.7, "Ba": 24.2, "Np": 15.8, "F": 15.7}}, "structure": {"cell": {"a": 5.992, "c": 11.737}, "sites": [["K", "2a", 0, 0, 0], ["K", "2c", 0, 0.5, 0.25], ["Ba", "2b", 0, 0, 0.5], ["Np", "2d", 0, 0.5, 0.75], ["F", "16j", 0.2179, 0.2777, 0.6369]], "relaxed_in": "r²SCAN+U (U = 1 eV on Np)", "starting_structure": "a calculated one from the Alexandria database"}, "ground_state": {"method": "r²SCAN+U", "program": "our DFT code", "energy_above_hull_meV_per_atom": 3, "magnetic_order": "ferromagnetic", "kind_of_order_is_decided_in_this_method": false}, "notes_on_the_results": {"notes": ["The basins leave out 4% of the cell, where the density is under 0.001 electrons per bohr³.", "The remaining notes are on the crystal's structure and ground state.", "The magnetic order is undecided, since the lowest states are too close to rank with confidence."]}, "run_times": {"this_property": ["Our DFT code, r²SCAN+U single point with Bader charges (12 atoms, 200 k-points, spin-polarised): 80 s on 4 vCPUs (Intel Xeon)."]}}